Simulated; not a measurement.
{"formula": "Ni3Zn2Sn2", "space_group": "R3m", "property": "plasma frequency and Fermi velocity", "method": {"name": "r²SCAN", "program": "The DFT code and BoltzTraP2 26.3.1", "known_error": "In our tests on 28 metals, its plasma frequencies missed the measured ones by 13% in the median and were mostly too high, most of all in the magnets Fe and FeSn, at 1.7 and 2.6 times the measured."}, "notes": ["BoltzTraP2 interpolated the bands from 512 irreducible k-points. The sums over the Fermi surface are at 300 K, without spin–orbit coupling. The plasma frequency is Drude's, unscreened. All electrons are taken to have one mean free path λ, which isn't calculated. Correlations that make electrons heavier are left out."], "structure": {"cell": {"a": 4.207, "c": 20.33}, "sites": [["Ni", "3a", 0, 0, 0], ["Ni", "3a", 0, 0, 0.2538], ["Ni", "3a", 0, 0, 0.5063], ["Zn", "3a", 0, 0, 0.1246], ["Zn", "3a", 0, 0, 0.6314], ["Sn", "3a", 0, 0, 0.382], ["Sn", "3a", 0, 0, 0.8731]], "relaxed_in": "r²SCAN", "starting_structure": "a calculated one from the Open Quantum Materials Database"}, "values": {"plasma_frequency_eV": 5.9, "rms_fermi_velocity_1e5_m_per_s": 6.48, "resistivity_times_mean_free_path_1e-16_ohm_m2": 9.79, "lowest_plasma_frequency_eV": 5.22, "highest_plasma_frequency_eV": 6.21, "resistivity_times_mean_free_path_along_best_axis_1e-16_ohm_m2": 9.14, "resistivity_times_mean_free_path_along_worst_axis_1e-16_ohm_m2": 11.4}, "ground_state": {"method": "r²SCAN", "program": "dft", "energy_above_hull_meV_per_atom": 30, "magnetic_order": "none"}, "notes_on_the_results": {"notes": ["The plasma frequency is 6.21 eV in the ab plane and 5.22 along c, with a root mean square of 5.90. On their own k-mesh, these sums have 0.47 states per eV and atom at the Fermi level.", "The resistivity times λ is 9.14 × 10⁻¹⁶ Ω m² in the ab plane and 11.4 along c, with a harmonic mean of 9.79."]}, "run_times": {"this_property": ["r²SCAN single point with band energies, 2 runs (7 atoms, 500 k-points): 20 s (bands at 98 k-points) and 29 s (bands at 213 k-points) on 4 vCPUs (AMD EPYC).", "r²SCAN single point with band energies, 3 runs (7 atoms, 500 k-points): from 15 s (bands at 320 k-points) to 18 s (bands at 512 k-points) on 16 vCPUs (AMD EPYC), summing to 51 s.", "BoltzTraP2, band interpolation and Boltzmann transport, 3 runs (7 atoms, 5 bands): from 12 s (512 irreducible k-points) to 16 s (213 irreducible k-points) on 4 vCPUs (AMD EPYC), summing to 44 s.", "Together these used 20 vCPU-minutes."]}}